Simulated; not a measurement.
{"formula": "TaV4W3", "space_group": "Pmmm", "property": "Bader charges", "method": {"name": "r²SCAN, with Bader's analysis of the density", "program": "our DFT code", "known_error": "In our tests on over 100 crystals, our DFT code's and VASP's mean charges of an element differed by 0.01 e in the median, and by about 0.3 e at most, in perchlorates, where our DFT code's match a calculation with all the electrons."}, "notes": ["Sites are numbered by element in the order of the structure's list, and are given only where an element's atoms differ by 0.05 e or more.", "A Bader charge is not an oxidation state: in a salt it's usually smaller, and in an alloy it also counts how the atoms share the space.", "Our own script averages the atoms' charges, and gives any maximum of the density on a bond between two like atoms of a non-metal or metalloid to those atoms.", "Electrons between the atoms, as in an electride, count as an atom's unless the density has a maximum there.", "The values leave out spin–orbit coupling."], "values": {"mean_charges_e": {"Ta": 0.02, "V": 0.63, "W": -0.85}, "charges_of_unlike_sites_e": {"V1": 0.51, "V2": 0.74, "V3": 0.64, "W1": -0.76, "W2": -0.89}, "mean_basin_volumes_Å3": {"Ta": 17.2, "V": 10.7, "W": 19.3}}, "structure": {"cell": {"a": 3.081, "b": 4.389, "c": 8.705}, "sites": [["Ta", "1a", 0, 0, 0], ["V", "1f", 0.5, 0.5, 0], ["V", "1h", 0.5, 0.5, 0.5], ["V", "2s", 0.5, 0, 0.2577], ["W", "1c", 0, 0, 0.5], ["W", "2r", 0, 0.5, 0.2501]], "relaxed_in": "r²SCAN", "starting_structure": "a calculated one from the Alexandria database"}, "ground_state": {"method": "r²SCAN", "program": "our DFT code", "energy_above_hull_meV_per_atom": 73, "magnetic_order": "none"}, "run_times": {"this_property": ["Our DFT code, r²SCAN single point with Bader charges (8 atoms, 704 k-points): 24 s on 4 vCPUs (AMD EPYC)."]}}